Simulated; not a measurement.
{"formula": "FrNiAlF6", "space_group": "Imma", "property": "phonon spectrum", "method": {"name": "harmonic phonons by finite displacements in r²SCAN+U", "program": "The DFT code for the forces and phonopy 4.13 for the interpolation, with our own scripts for the force constants and sums", "known_error": "In our tests of r²SCAN on magnetic insulators, mostly with a U, the highest optical frequency at Γ, without any longitudinal shift, was typically 1% from the measured one and at worst 35% (17 crystals), and the entropy, which lacks the spins' part, up to 22% too low (4)."}, "notes": ["The force constants are from frozen waves at 5 distinct wavevectors, on a superlattice that is at least 14 Å across.", "The LO–TO splitting is from Born charges and ε∞ found by perturbation theory with PBEsol+U, on the crystal as relaxed in PBEsol+U, with a U of 6.2 eV on Ni, so the longitudinal modes and the highest frequency are less sure than the rest.", "The optical frequencies at Γ are without the shift of the longitudinal modes.", "The sums over the modes are given whether or not the crystal survives to each temperature, and leave out anharmonicity, thermal expansion and the spins' part.", "An instability between the calculated wavevectors could be missed, as could a weak one to a uniform strain.", "The Debye temperature is that of a Debye spectrum with the same mean frequency, and can lie far from the usual one, which rests on the sound waves.", "The dispersion's lines are in the reciprocal axes of the conventional cell, and run from Γ up to the wave that doubles the primitive cell. A point with * is interpolated, which is least sure for the lowest branches, and can make a real mode imaginary. At ζ = 0 the longitudinal modes have their shift for that direction.", "Wavevectors q are in the reciprocal axes of the conventional cell.", "The vibrations are calculated without spin–orbit coupling, which can shift them with such heavy atoms.", "The remaining notes are on the crystal's structure and ground state.", "Nearly all the compounds of Fr from which the hull is built are copies of like elements' compounds, so a missing competing phase is likelier than usual.", "In our tests on five chlorides and bromides, the gap in r²SCAN with a U was up to 1.5 eV too narrow. We have tested no fluoride, whose gap may be several eV too narrow.", "r²SCAN+U can choose the wrong magnetic order, or give one to a crystal that really has none."], "structure": {"cell": {"a": 7.058, "b": 7.262, "c": 10.13}, "sites": [["Fr", "4e", 0, 0.25, 0.6216], ["Ni", "4a", 0, 0, 0], ["Al", "4c", 0.25, 0.25, 0.25], ["F", "4e", 0, 0.25, 0.299], ["F", "4e", 0, 0.25, 0.9218], ["F", "16j", 0.2054, 0.0744, 0.1292]], "relaxed_in": "r²SCAN+U (U = 2.4 eV on Ni)", "starting_structure": "a guess, made by putting other elements into another crystal's structure, with its cell estimated from like compounds, by learned potentials and a fit to DFT's volumes"}, "values": {"has_imaginary_modes": false, "highest_frequency_cm-1": 698, "optical_frequencies_at_gamma_cm-1": [47, 50, 50, 55, 59, 62, 98, 125, 140, 145, 151, 156, 170, 172, 180, 180, 199, 214, 219, 222, 227, 248, 250, 250, 269, 269, 274, 327, 331, 334, 338, 344, 357, 386, 388, 392, 421, 421, 431, 434, 449, 457, 531, 562, 580, 586, 606, 606, 612, 613, 617], "highest_longitudinal_frequency_at_gamma_cm-1": 681, "frequencies_at_zone_boundary_cm-1": {"q = (0, 0, 1)": [26, 34, 48, 48, 48, 49, 49, 72, 120, 129, 131, 137, 147, 150, 150, 161, 164, 174, 181, 201, 213, 218, 221, 224, 249, 254, 270, 283, 289, 313, 324, 326, 337, 341, 350, 357, 371, 387, 395, 406, 420, 434, 446, 451, 452, 462, 574, 575, 582, 596, 597, 625, 659, 692], "q = (0, 1/2, 1/2)": [34, 38, 44, 45, 48, 57, 78, 79, 94, 104, 118, 135, 141, 143, 162, 163, 167, 189, 196, 198, 201, 214, 223, 228, 235, 254, 267, 274, 298, 307, 317, 326, 329, 335, 344, 350, 366, 376, 414, 419, 428, 431, 451, 452, 457, 509, 564, 580, 584, 597, 608, 613, 621, 698], "q = (1/2, 1/2, 0)": [34, 34, 47, 47, 50, 50, 55, 55, 122, 122, 127, 127, 156, 156, 166, 166, 172, 172, 188, 188, 200, 200, 219, 219, 266, 266, 288, 288, 301, 301, 315, 315, 325, 325, 347, 347, 391, 391, 429, 429, 435, 435, 457, 457, 470, 470, 506, 506, 613, 613, 641, 641, 646, 646], "q = (1/2, 0, 1/2)": [37, 40, 40, 46, 48, 56, 75, 78, 87, 103, 122, 143, 144, 145, 148, 149, 190, 196, 197, 198, 200, 217, 217, 218, 237, 262, 273, 288, 300, 305, 315, 319, 325, 348, 349, 369, 393, 396, 398, 416, 439, 442, 446, 461, 470, 485, 500, 505, 610, 612, 634, 639, 650, 654]}, "dispersion_cm-1": {"(ζ, 0, 0)": {"ζ = 0": [0, 0, 0, 47, 50, 50, 59, 62, 70, 98, 125, 140, 145, 151, 156, 170, 172, 180, 181, 199, 219, 222, 222, 227, 248, 250, 250, 269, 269, 274, 331, 334, 338, 344, 345, 357, 386, 392, 421, 421, 431, 434, 449, 449, 457, 531, 562, 580, 606, 606, 609, 613, 617, 640], "ζ = 1/2*": [36, 39, 43, 45, 48, 53, 75, 92, 98, 98, 99, 133, 142, 148, 154, 170, 172, 193, 196, 203, 212, 212, 223, 224, 227, 262, 270, 279, 303, 308, 319, 319, 331, 346, 347, 368, 392, 396, 401, 421, 433, 437, 446, 458, 470, 492, 497, 521, 599, 601, 639, 641, 652, 655], "ζ = 1": [26, 34, 48, 48, 48, 49, 49, 72, 120, 129, 131, 137, 147, 150, 150, 161, 164, 174, 181, 201, 213, 218, 221, 224, 249, 254, 270, 283, 289, 313, 324, 326, 337, 341, 350, 357, 371, 387, 395, 406, 420, 434, 446, 451, 452, 462, 574, 575, 582, 596, 597, 625, 659, 692]}, "(0, ζ, 0)": {"ζ = 0": [0, 0, 0, 47, 50, 50, 55, 59, 73, 98, 125, 140, 145, 151, 156, 170, 172, 180, 181, 214, 216, 219, 227, 228, 248, 250, 250, 269, 269, 275, 327, 331, 334, 338, 344, 357, 386, 388, 392, 421, 421, 431, 434, 452, 484, 531, 562, 580, 586, 606, 612, 613, 617, 678], "ζ = 1/2*": [33, 36, 45, 45, 48, 56, 83, 83, 103, 105, 113, 118, 141, 156, 156, 167, 170, 178, 196, 197, 210, 213, 215, 227, 239, 269, 269, 273, 288, 309, 313, 326, 330, 334, 340, 349, 374, 377, 411, 413, 433, 438, 443, 454, 466, 485, 564, 575, 585, 605, 605, 621, 649, 674], "ζ = 1": [26, 34, 48, 48, 48, 49, 49, 72, 120, 129, 131, 137, 147, 150, 150, 161, 164, 174, 181, 201, 213, 218, 221, 224, 249, 254, 270, 283, 289, 313, 324, 326, 337, 341, 350, 357, 371, 387, 395, 406, 420, 434, 446, 451, 452, 462, 574, 575, 582, 596, 597, 625, 659, 692]}, "(0, 0, ζ)": {"ζ = 0": [0, 0, 0, 47, 50, 50, 55, 62, 72, 98, 125, 140, 145, 151, 156, 170, 172, 180, 181, 199, 214, 222, 227, 240, 248, 250, 250, 269, 269, 274, 327, 331, 334, 343, 344, 381, 386, 388, 392, 421, 422, 431, 434, 449, 457, 531, 567, 580, 586, 606, 612, 613, 617, 681], "ζ = 1/2*": [31, 32, 46, 46, 48, 49, 65, 77, 94, 107, 115, 127, 143, 153, 159, 162, 171, 179, 182, 210, 213, 215, 231, 233, 234, 247, 273, 273, 280, 289, 326, 332, 337, 343, 343, 373, 376, 386, 401, 412, 415, 439, 443, 443, 454, 490, 567, 581, 585, 604, 606, 621, 639, 686], "ζ = 1": [26, 34, 48, 48, 48, 49, 49, 72, 120, 129, 131, 137, 147, 150, 150, 161, 164, 174, 181, 201, 213, 218, 221, 224, 249, 254, 270, 283, 289, 313, 324, 326, 337, 341, 350, 357, 371, 387, 395, 406, 420, 434, 446, 451, 452, 462, 574, 575, 582, 596, 597, 625, 659, 692]}}, "density_of_states": {"bin_width_cm-1": 40, "percent_of_modes": [4, 10, 6, 8, 9, 9, 6, 6, 9, 4, 7, 7, 2, 2, 2, 6, 3, 1]}, "mean_frequency_cm-1": 295, "mean_frequency_by_element_cm-1": {"Fr": 46, "Ni": 236, "Al": 462, "F": 318}, "debye_temperature_of_the_mean_frequency_K": 565, "widest_gap_cm-1": 0, "zero_point_energy_meV_per_atom": 54.8, "vibrational_free_energy_meV_per_atom": {"50 K": 54, "100 K": 51, "200 K": 38, "298 K": 16, "600 K": -90, "1000 K": -286}, "vibrational_entropy_J_per_K_mol_atoms": {"50 K": 3.3, "100 K": 8.3, "200 K": 17.7, "298 K": 25.2, "600 K": 40.8, "1000 K": 53.1}, "isochoric_heat_capacity_J_per_K_mol_atoms": {"50 K": 4.8, "100 K": 10.0, "200 K": 17.1, "298 K": 20.4, "600 K": 23.6, "1000 K": 24.4}, "isochoric_specific_heat_at_298_K_J_per_g_K": 0.435, "mean_on_site_force_constant_N_per_m": {"Fr": 33, "Ni": 234, "Al": 390, "F": 142}, "rms_displacement_along_one_axis_at_298_K_Å": {"Fr": 0.134, "Ni": 0.077, "Al": 0.074, "F": 0.109}, "rms_displacement_along_one_axis_at_0_K_Å": {"Fr": 0.042, "Ni": 0.04, "Al": 0.044, "F": 0.062}, "rms_displacement_by_axis_at_298_K_Å": {"Fr": {"a": 0.14, "b": 0.128, "c": 0.133}, "Ni": {"a": 0.078, "b": 0.075, "c": 0.077}, "Al": {"a": 0.068, "b": 0.079, "c": 0.076}, "F": {"a": 0.108, "b": 0.11, "c": 0.11}}}, "ground_state": {"method": "r²SCAN+U", "program": "dft", "energy_above_hull_meV_per_atom": 0, "magnetic_order": "antiferromagnetic"}, "notes_on_the_results": {"notes": ["The zone's boundary is listed only where a wave doubles the cell. The softest mode there has 50% of its kinetic energy on Fr, 37% on F and 13% on Ni. F moves furthest.", "The spectrum has no gap wider than 6 cm⁻¹.", "The forces are those of its calculated antiferromagnetic order at 0 K."]}, "run_times": {"this_property": ["r²SCAN+U single point, 77 runs (spin-polarised): from 43 s (18 atoms, 4×4×4 k-mesh) to 12 min (36 atoms, 32 k-points) on 16 vCPUs, summing to 3.8 h.", "PBEsol+U single point (18 atoms, 48 k-points, spin-polarised): 27 s on 4 vCPUs (Intel Xeon).", "PBEsol+U single point (18 atoms, 144 k-points, spin-polarised): 17 s on 16 vCPUs (AMD EPYC).", "PBEsol+U relaxation (18 atoms, 48 k-points, spin-polarised, 5 steps): 51 s on 16 vCPUs (Intel Xeon).", "PBEsol+U single point with band energies, 2 runs (18 atoms, 144 k-points, spin-polarised): 19 s (bands at 33 k-points) and 23 s (bands at 78 k-points) on 16 vCPUs (AMD EPYC).", "PBEsol+U DFPT permittivity and Born charges with their ground state (18 atoms, 48 k-points, spin-polarised): 3.5 min on 16 vCPUs (Intel Xeon).", "phonopy, phonon spectrum and thermal properties from given force constants (18 atoms): 4 s on 4 vCPUs (AMD EPYC).", "phonopy, phonon density of states from given force constants (18 atoms): 2 s on 4 vCPUs (AMD EPYC).", "phonopy, phonon dispersion from given force constants (18 atoms): 1 s on 4 vCPUs (AMD EPYC).", "Together these used 62 vCPU-hours."]}}